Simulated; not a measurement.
{"material": "amorphous Bi₄₀Nb₁₉Te₄₁ oxide", "family": "optical oxide films and glasses", "design": {"base": "Te", "second": "Nb", "second_percent": 19, "third": "Bi", "third_percent": 40, "fourth": null, "fourth_percent": 0}, "nominal_atomic_percent": {"Bi": 13.82, "Nb": 6.56, "O": 65.46, "Te": 14.16}, "method": "One cell of this glass, which learned potentials quenched from the melt and DFT then relaxed. One cell's values scatter about the glass's. Springs kept the hot anions from pairing. So fast a quench leaves more disorder than a real glass has, and the composition may really crystallise or unmix. VASP then calculated the cells in r²SCAN+rVV10 at one k-point, without spin. A cell counts as relaxed if no force is over 0.15 eV/Å. A learned potential proposes how the ions follow a strain or a field, and directions in which it slides are pinned. That can leave one cell's modulus a fifth too high. The moduli are Voigt's averages, an upper bound. Neighbours are counted within 1.32 times the cation's usual distance to its three nearest anions, and their means are over the cations. The mean bond length averages each kind of bond's median. The formation energy is from the elements' crystals and molecules, whose runs had their own cutoff and k-meshes, with no correction. The electrons' responses are plain r²SCAN's. ε∞ and the Born charges are from our DFT code, by perturbation theory on a 3×3×3 mesh, and the ions' part of κ from its r²SCAN+rVV10 forces at one k-point. For the charges and the ions' part, our DFT code first relaxed each cell's atoms and volume again, in r²SCAN+rVV10. ε∞, the other values and any relaxed structure shown are of the cells as VASP had relaxed them. The spectrum is VASP's, of independent electrons on a 2×2×2 mesh, with the empty bands raised by HSE06's shift. Tauc's line is fitted where α is 30,000 to 200,000 per cm, and no gap is given where it ends well below the cells' lowest transitions. The index is at 633 nm, from our DFT code's ε∞, with that spectrum's dispersion.", "check_against_measurements": {"summary": "Against measurements on dense films and bulk glasses of oxides and oxynitrides, this method's mean error, and its root-mean-square error in a change, were: density 1% low and 5% (45 cases); Young's modulus 18% low and 21% (29 cases); index 1% high and 3% (34 cases); dielectric constant κ 3% low and 37% (76 cases); Tauc gap 13% low and 23% (31 cases, and 1 with no value). Over amorphous materials of all sorts, they were 1% high and 2% for 50 bond lengths, and 1% high and 13% for 53 coordination numbers. No formation energy or thermal conductivity was compared. Those cases had ε∞, the Born charges and the forces from VASP, so the index and κ with our DFT code's haven't been compared with measurements.", "properties": {"density": {"bar": "met", "least_change_taken_as_resolved": "12%"}, "Young's modulus": {"bar": "missed, with an error in a change of 21% (23% among films), against a bar of 11% and 64% for predicting no change", "least_change_taken_as_resolved": "26%"}, "refractive index": {"bar": "missed, with an error in a change of 4.1% among films, against a bar of 3.5% and 19% for predicting no change", "least_change_taken_as_resolved": "7%"}, "dielectric constant κ": {"bar": "missed, with an error in a change of 37% (45% among films), against a bar of 15% and 90% for predicting no change", "least_change_taken_as_resolved": "57%"}, "Tauc gap": {"bar": "missed, with an error in a change of 23%, against a bar of 9% and 39% for predicting no change", "least_change_taken_as_resolved": "26%"}, "mean bond length": {"bar": "missed, with an error in a change of 2.7% among films, against a bar of 2% and 22% for predicting no change", "least_change_taken_as_resolved": "4%"}, "mean coordination number": {"bar": "missed, with an error in a change of 13% (15% among films), against a bar of 10% and 69% for predicting no change", "least_change_taken_as_resolved": "17%"}}}, "atoms_in_the_cell": {"Bi": 14, "Nb": 6, "O": 64, "Te": 14}, "density_g_per_cm3": 6.52, "youngs_modulus_gpa": null, "mean_coordination": 4.912, "mean_bond_length_angstrom": 2.144, "formation_energy_ev_per_atom": -1.588, "static_dielectric_constant": 21.44, "refractive_index": 2.227, "tauc_gap_ev": 3.69, "bulk_modulus_gpa": null, "shear_modulus_gpa": null, "electronic_dielectric_constant": 4.674, "hse06_gap_between_levels_at_gamma_ev": 3.766, "failures": [], "structure_from_the_learned_potential": {"cubic_cell_side_angstrom": 11.678, "positions_angstrom": {"Bi": [[4.562, 10.23, 10.909], [1.667, 1.276, 9.647], [7.862, 1.14, 4.444], [6.143, 7.337, 0.947], [9.685, 6.864, 0.91], [4.632, 7.659, 5.723], [7.803, 8.108, 9.366], [10.888, 4.061, 9.637], [9.521, 0.906, 8.332], [11.373, 9.683, 10.749], [7.958, 7.353, 4.273], [2.595, 10.217, 3.875], [3.638, 4.184, 0.315], [2.175, 4.636, 6.927]], "Nb": [[6.251, 10.217, 3.013], [10.569, 3.942, 5.976], [2.18, 7.778, 1.088], [4.481, 7.094, 9.266], [7.26, 3.441, 10.846], [4.718, 3.432, 8.749]], "O": [[6.27, 5.526, 4.684], [3.455, 0.91, 11.471], [6.157, 6.834, 8.492], [7.933, 6.834, 2.252], [9.303, 3.691, 7.729], [2.603, 2.843, 5.889], [1.96, 7.823, 2.973], [7.248, 0.112, 2.696], [0.563, 4.694, 5.147], [2.54, 0.532, 4.623], [6.558, 2.747, 3.647], [3.599, 9.49, 5.528], [10.272, 3.032, 4.33], [0.494, 7.997, 0.306], [2.995, 9.37, 0.952], [5.203, 3.064, 10.599], [11.177, 1.951, 9.475], [3.545, 7.456, 7.636], [8.082, 11.145, 7.09], [9.447, 8.466, 7.488], [10.832, 10.892, 7.863], [7.229, 2.566, 0.984], [2.825, 3.371, 8.8], [8.426, 9.504, 3.576], [2.276, 2.761, 1.576], [2.697, 6.185, 4.957], [4.922, 4.115, 2.027], [6.105, 8.407, 3.855], [1.686, 10.762, 9.789], [6.361, 9.52, 1.277], [4.127, 5.409, 9.812], [3.345, 6.399, 0.644], [0.578, 8.602, 9.015], [0.735, 0.757, 0.2], [4.24, 10.387, 8.759], [10.38, 7.752, 2.959], [2.161, 0.528, 7.495], [0.346, 4.305, 0.011], [7.094, 3.22, 6.214], [3.007, 8.455, 9.923], [4.949, 1.847, 7.976], [9.626, 9.488, 0.941], [1.047, 5.424, 2.452], [4.475, 10.702, 2.98], [10.625, 1.656, 6.329], [0.162, 10.99, 5.256], [4.819, 4.581, 7.086], [8.823, 6.13, 8.807], [6.701, 4.957, 0.183], [9.956, 4.845, 1.894], [9.894, 0.413, 3.689], [10.098, 8.001, 9.969], [0.177, 3.971, 7.485], [6.328, 8.915, 6.715], [6.705, 10.635, 10.252], [7.65, 1.526, 10.273], [6.332, 11.207, 5.016], [9.043, 3.847, 10.707], [0.053, 8.514, 6.464], [9.396, 11.148, 10.158], [7.849, 7.386, 11.399], [5.414, 8.176, 10.645], [9.566, 5.45, 5.828], [6.837, 4.054, 8.957]], "Te": [[6.823, 4.024, 2.147], [6.239, 10.78, 6.899], [10.449, 9.93, 6.269], [2.276, 0.898, 1.254], [10.921, 7.473, 8.209], [1.003, 6.429, 4.177], [11.368, 1.17, 4.618], [7.935, 11.607, 11.28], [5.582, 3.878, 5.301], [2.473, 9.598, 8.419], [11.589, 3.924, 1.798], [7.86, 4.99, 7.561], [3.39, 1.144, 6.22], [10.144, 9.639, 2.744]]}}, "structure_relaxed_by_dft": {"cubic_cell_side_angstrom": 11.703, "positions_angstrom": {"Bi": [[4.539, 10.215, 10.937], [1.731, 1.289, 9.692], [7.819, 1.178, 4.468], [6.154, 7.313, 0.934], [9.702, 6.913, 0.897], [4.699, 7.706, 5.798], [7.772, 8.13, 9.372], [10.966, 4.066, 9.621], [9.588, 0.926, 8.36], [11.371, 9.726, 10.793], [7.999, 7.328, 4.293], [2.562, 10.202, 3.925], [3.679, 4.263, 0.306], [2.194, 4.631, 6.907]], "Nb": [[6.24, 10.215, 3.048], [10.588, 3.982, 5.947], [2.15, 7.833, 1.096], [4.472, 7.085, 9.27], [7.3, 3.41, 10.855], [4.73, 3.448, 8.759]], "O": [[6.331, 5.586, 4.732], [3.547, 0.773, 11.527], [6.124, 6.813, 8.441], [7.937, 6.799, 2.263], [9.328, 3.733, 7.686], [2.65, 2.837, 5.863], [1.964, 7.837, 2.991], [7.2, 0.101, 2.725], [0.593, 4.668, 5.107], [2.479, 0.513, 4.673], [6.505, 2.776, 3.601], [3.582, 9.491, 5.585], [10.261, 3.012, 4.331], [0.441, 7.994, 0.339], [2.896, 9.466, 0.952], [5.224, 3.133, 10.638], [11.305, 1.949, 9.465], [3.498, 7.46, 7.671], [8.14, 11.236, 7.073], [9.423, 8.471, 7.51], [10.825, 10.882, 7.896], [7.246, 2.56, 0.978], [2.829, 3.379, 8.798], [8.413, 9.519, 3.549], [2.435, 2.725, 1.537], [2.738, 6.168, 4.938], [5.071, 4.349, 1.969], [6.118, 8.428, 3.946], [1.612, 10.791, 9.804], [6.302, 9.501, 1.315], [4.102, 5.405, 9.852], [3.357, 6.507, 0.614], [0.598, 8.551, 9.101], [0.824, 0.753, 0.253], [4.145, 10.507, 8.78], [10.356, 7.79, 2.987], [2.063, 0.599, 7.511], [0.456, 4.279, 11.688], [7.047, 3.224, 6.17], [3.041, 8.529, 9.947], [4.998, 1.858, 8.026], [9.647, 9.492, 0.954], [1.11, 5.433, 2.431], [4.459, 10.701, 3.051], [10.64, 1.652, 6.346], [0.102, 10.993, 5.275], [4.817, 4.587, 7.083], [8.796, 6.108, 8.876], [6.941, 4.97, 0.16], [10.081, 4.834, 1.809], [9.848, 0.4, 3.756], [10.074, 8.073, 9.975], [0.167, 4.014, 7.474], [6.333, 9.007, 6.832], [6.754, 10.562, 10.242], [7.551, 1.452, 10.287], [6.322, 11.228, 5.086], [9.108, 3.642, 10.6], [0.018, 8.551, 6.551], [9.423, 11.207, 10.214], [7.875, 7.489, 11.438], [5.434, 8.134, 10.629], [9.633, 5.498, 5.736], [6.857, 4.047, 8.953]], "Te": [[6.933, 4.027, 2.148], [6.291, 10.875, 6.967], [10.427, 9.947, 6.301], [2.376, 0.858, 1.285], [10.923, 7.523, 8.245], [1.049, 6.405, 4.168], [11.342, 1.159, 4.635], [7.91, 11.593, 11.283], [5.57, 3.948, 5.281], [2.43, 9.639, 8.459], [0.0, 3.925, 1.764], [7.87, 5.006, 7.608], [3.331, 1.118, 6.245], [10.131, 9.664, 2.758]]}}, "notes_on_the_results": {"why_null": "Values of youngs_modulus_gpa, bulk_modulus_gpa and shear_modulus_gpa that aren't known to be sound are left out."}, "run_times": ["r²SCAN response to a field in our DFT code, 8 runs (98 to 99 atoms): 34 to 46 s each on one H100.", "r²SCAN+rVV10 relaxation in our DFT code, 4 runs (98 to 99 atoms): 90 to 225 s each on 8 vCPUs (AMD EPYC, Intel Xeon).", "r²SCAN+rVV10 force constants in our DFT code, along moves proposed by the learned potential PET-MAD-S 1.6, 4 runs (98 to 99 atoms): 184 to 285 s each on 8 vCPUs (AMD EPYC)."]}